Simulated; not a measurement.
{"formula": "MgZn3", "space_group": "R-3m", "property": "plasma frequency and Fermi velocity", "method": {"name": "r²SCAN", "program": "The DFT code and BoltzTraP2 26.3.1", "known_error": "In our tests on 28 metals, its plasma frequencies missed the measured ones by 13% in the median and were mostly too high, most of all in the magnets Fe and FeSn, at 1.7 and 2.6 times the measured."}, "notes": ["BoltzTraP2 interpolated the bands from 2119 irreducible k-points. The sums over the Fermi surface are at 300 K, without spin–orbit coupling. The plasma frequency is Drude's, unscreened. All electrons are taken to have one mean free path λ, which isn't calculated. Correlations that make electrons heavier are left out."], "caution": "The crystal's structure or ground state is in some doubt; see the notes after the results.", "values": {"plasma_frequency_eV": 6.0, "rms_fermi_velocity_1e5_m_per_s": 9.35, "resistivity_times_mean_free_path_1e-16_ohm_m2": 14.1, "lowest_plasma_frequency_eV": 5.87, "highest_plasma_frequency_eV": 6.24, "resistivity_times_mean_free_path_along_best_axis_1e-16_ohm_m2": 13.5, "resistivity_times_mean_free_path_along_worst_axis_1e-16_ohm_m2": 14.4}, "structure": {"cell": {"a": 5.127, "c": 25.16}, "sites": [["Mg", "3a", 0, 0, 0], ["Mg", "6c", 0, 0, 0.1425], ["Zn", "3b", 0, 0, 0.5], ["Zn", "6c", 0, 0, 0.3336], ["Zn", "18h", 0.1648, 0.8352, 0.2491]], "relaxed_in": "r²SCAN", "starting_structure": "a calculated one from the Alexandria database"}, "ground_state": {"method": "r²SCAN", "program": "dft", "energy_above_hull_meV_per_atom": 24, "magnetic_order": "none"}, "notes_on_the_results": {"notes": ["The plasma frequency is 5.87 eV in the ab plane and 6.24 along c, with a root mean square of 6.00. On their own k-mesh, these sums have 0.25 states per eV and atom at the Fermi level.", "The resistivity times λ is 14.4 × 10⁻¹⁶ Ω m² in the ab plane and 13.5 along c, with a harmonic mean of 14.1.", "The remaining notes are on the crystal's structure and ground state.", "The crystal's relaxation began in space group C2/m with 12 atoms in the primitive cell, and ended within 0.03 Å of the higher symmetry of space group R-3m.", "Learned potentials relaxed some other structures of this formula and put them higher, and DFT didn't calculate them, so one may still be lower."]}, "run_times": {"this_property": ["r²SCAN single point with band energies, 7 runs (12 atoms, 240 k-points): from 15 s (bands at 115 k-points) to 51 s (bands at 2,119 k-points) on 16 vCPUs (AMD EPYC), summing to 2.9 min.", "BoltzTraP2, band interpolation and Boltzmann transport, 4 runs (12 atoms, 5 bands): from 13 s (115 irreducible k-points) to 35 s (2,119 irreducible k-points) on 4 vCPUs (AMD EPYC), summing to 79 s.", "Together these used 52 vCPU-minutes."]}}